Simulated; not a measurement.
{"material": "amorphous Y₀.₇Zr₀.₃O₁.₆₅ on GaN", "family": "amorphous insulators on GaN and silicon carbide", "design": {"channel": "GaN", "host": "Y", "guest": "Zr", "share": 0.3, "nitrogen": 0}, "what": "one periodic stack of amorphous Y₀.₇Zr₀.₃O₁.₆₅ and GaN(0001), with two interfaces", "formula": "Ga120Y28Zr12H18N120O75", "method": "Quenched from the melt with the learned potential PET-MAD, and partly relaxed in r²SCAN with the channel's inner planes held. The barriers use this stack's line-up, HSE06 edges for the channel, and dielectric-dependent PBE0 edges for the vibrating glass. The channel is two mirrored halves, whose backs are capped with hydrogen and face each other across a gap.", "check_against_measurements": {"summary": "Barriers for holes were compared with 18 photoemission values from three groups, mostly of simple oxides on GaN. A change of insulator within one group's values was 0.63 eV off, against 1.03 eV for predicting no change, but among the metal oxides alone it was hardly better than predicting no change. Barriers for electrons failed the same check (1.6 eV off, no better than no change), and oxynitrides, the interface's own dipole and the other properties are unchecked.", "properties": {"barrier for holes": {"bar": "missed, with an error in a change of 0.63 eV, where 0.5 was allowed and predicting no change gives 1.03", "least_change_taken_as_resolved": "0.65 eV"}}, "failed": {"barrier for electrons": "an error in a change of 1.63 eV, against a bar of 0.50 and 1.60 for predicting no change"}}, "known_limit": "Against 12 measured cases on GaN and SiC, ten of this method's conduction edges were within about 0.8 eV, as often high as low. MgO's was about 3 eV too low, and that of an oxide of Al and Ti 1.5 eV too high. So a change in the barrier for electrons between insulators was no better than predicting none.", "caveats": ["By our own rule, a cell is partly crystallised if its cations' strongest Bragg peak is over half a perfect crystal's. Glassy ones have 0.15 to 0.4 of it, and some lie between.", "The hybrid's gaps of these glasses can miss those of real films by about 2 eV either way. Silica's is 9.9 eV against a measured 8.9 (Afanas'ev and Stesmans, 2000), and MgO's barriers on GaN are 2.3 eV for holes and 0.1 for electrons, against a measured 1.2 and 2.8 (Supardan and colleagues, 2019)."], "quench_ps": 13.8, "partly_crystallised": false, "strongest_bragg_peak_of_the_cations": 0.415, "barriers_ev": {"electrons": 1.187, "holes": 1.69}, "r2scan_gap_at_one_k_point_ev": 2.382, "largest_force_left_ev_angstrom": 0.127, "structure_from_learned_potential": {"lattice_angstrom": [[9.567, 5.524, 0.0], [-9.567, 5.524, 0.0], [0.0, 0.0, 48.101]], "sites_fractional": [["Ga", 0.0014, 0.5099, 0.5816], ["Ga", 0.1683, 0.8389, 0.5852], ["Ga", 0.0044, 0.0064, 0.5828], ["Ga", 0.1709, 0.3427, 0.5816], ["Ga", 0.3373, 0.6723, 0.5852], ["Ga", 0.3389, 0.1707, 0.5817], ["Ga", 0.5035, 0.5022, 0.5854], ["Ga", 0.6738, 0.8405, 0.5842], ["Ga", 0.5103, 0.0118, 0.584], ["Ga", 0.6746, 0.3447, 0.5832], ["Ga", 0.8398, 0.6784, 0.5833], ["Ga", 0.8395, 0.174, 0.5818], ["N", 0.173, 0.674, 0.5705], ["N", 0.3392, 0.0029, 0.5703], ["N", 0.171, 0.1731, 0.5697], ["N", 0.3404, 0.5088, 0.5703], ["N", 0.5061, 0.8409, 0.5714], ["N", 0.5053, 0.3393, 0.5698], ["N", 0.6695, 0.6724, 0.571], ["N", 0.8371, 0.0049, 0.5697], ["N", 0.6729, 0.1766, 0.57], ["N", 0.8356, 0.5108, 0.569], ["N", 0.0057, 0.8412, 0.5696], ["N", 0.0031, 0.3418, 0.569], ["Ga", 0.1683, 0.6681, 0.5298], ["Ga", 0.3339, 0.9996, 0.5297], ["Ga", 0.167, 0.1672, 0.5292], ["Ga", 0.3352, 0.502, 0.5298], ["Ga", 0.5006, 0.8342, 0.5302], ["Ga", 0.501, 0.3348, 0.5295], ["Ga", 0.6669, 0.6671, 0.5301], ["Ga", 0.8334, 0.9998, 0.5292], ["Ga", 0.6669, 0.1678, 0.5294], ["Ga", 0.8332, 0.5013, 0.529], ["Ga", 0.001, 0.834, 0.5294], ["Ga", 0.0003, 0.3344, 0.5288], ["N", 0.0, 0.5, 0.516], ["N", 0.1667, 0.8333, 0.516], ["N", 0.0, 0.0, 0.516], ["N", 0.1667, 0.3333, 0.516], ["N", 0.3333, 0.6667, 0.516], ["N", 0.3333, 0.1667, 0.516], ["N", 0.5, 0.5, 0.516], ["N", 0.6667, 0.8333, 0.516], ["N", 0.5, 0.0, 0.516], ["N", 0.6667, 0.3333, 0.516], ["N", 0.8333, 0.6667, 0.516], ["N", 0.8333, 0.1667, 0.516], ["Ga", 0.0, 0.5, 0.4753], ["Ga", 0.1667, 0.8333, 0.4753], ["Ga", 0.0, 0.0, 0.4753], ["Ga", 0.1667, 0.3333, 0.4753], ["Ga", 0.3333, 0.6667, 0.4753], ["Ga", 0.3333, 0.1667, 0.4753], ["Ga", 0.5, 0.5, 0.4753], ["Ga", 0.6667, 0.8333, 0.4753], ["Ga", 0.5, 0.0, 0.4753], ["Ga", 0.6667, 0.3333, 0.4753], ["Ga", 0.8333, 0.6667, 0.4753], ["Ga", 0.8333, 0.1667, 0.4753], ["N", 0.1667, 0.6667, 0.462], ["N", 0.3333, 1.0, 0.462], ["N", 0.1667, 0.1667, 0.462], ["N", 0.3333, 0.5, 0.462], ["N", 0.5, 0.8333, 0.462], ["N", 0.5, 0.3333, 0.462], ["N", 0.6667, 0.6667, 0.462], ["N", 0.8333, 1.0, 0.462], ["N", 0.6667, 0.1667, 0.462], ["N", 0.8333, 0.5, 0.462], ["N", 0.0, 0.8333, 0.462], ["N", 1.0, 0.3333, 0.462], ["Ga", 0.1667, 0.6667, 0.4213], ["Ga", 0.3333, 1.0, 0.4213], ["Ga", 0.1667, 0.1667, 0.4213], ["Ga", 0.3333, 0.5, 0.4213], ["Ga", 0.5, 0.8333, 0.4213], ["Ga", 0.5, 0.3333, 0.4213], ["Ga", 0.6667, 0.6667, 0.4213], ["Ga", 0.8333, 1.0, 0.4213], ["Ga", 0.6667, 0.1667, 0.4213], ["Ga", 0.8333, 0.5, 0.4213], ["Ga", 0.0, 0.8333, 0.4213], ["Ga", 1.0, 0.3333, 0.4213], ["N", 0.0, 0.5, 0.408], ["N", 0.1667, 0.8333, 0.408], ["N", 0.0, 0.0, 0.408], ["N", 0.1667, 0.3333, 0.408], ["N", 0.3333, 0.6667, 0.408], ["N", 0.3333, 0.1667, 0.408], ["N", 0.5, 0.5, 0.408], ["N", 0.6667, 0.8333, 0.408], ["N", 0.5, 0.0, 0.408], ["N", 0.6667, 0.3333, 0.408], ["N", 0.8333, 0.6667, 0.408], ["N", 0.8333, 0.1667, 0.408], ["Ga", 0.0, 0.5, 0.3673], ["Ga", 0.1667, 0.8333, 0.3673], ["Ga", 0.0, 0.0, 0.3673], ["Ga", 0.1667, 0.3333, 0.3673], ["Ga", 0.3333, 0.6667, 0.3673], ["Ga", 0.3333, 0.1667, 0.3673], ["Ga", 0.5, 0.5, 0.3673], ["Ga", 0.6667, 0.8333, 0.3673], ["Ga", 0.5, 0.0, 0.3673], ["Ga", 0.6667, 0.3333, 0.3673], ["Ga", 0.8333, 0.6667, 0.3673], ["Ga", 0.8333, 0.1667, 0.3673], ["N", 0.1667, 0.6667, 0.354], ["N", 0.3333, 1.0, 0.354], ["N", 0.1667, 0.1667, 0.354], ["N", 0.3333, 0.5, 0.354], ["N", 0.5, 0.8333, 0.354], ["N", 0.5, 0.3333, 0.354], ["N", 0.6667, 0.6667, 0.354], ["N", 0.8333, 1.0, 0.354], ["N", 0.6667, 0.1667, 0.354], ["N", 0.8333, 0.5, 0.354], ["N", 0.0, 0.8333, 0.354], ["N", 1.0, 0.3333, 0.354], ["H", 0.3333, 1.0, 0.3328], ["H", 0.1667, 0.1667, 0.3328], ["H", 0.3333, 0.5, 0.3328], ["H", 0.5, 0.8333, 0.3328], ["H", 0.6667, 0.6667, 0.3328], ["H", 0.6667, 0.1667, 0.3328], ["H", 0.8333, 0.5, 0.3328], ["H", 0.0, 0.8333, 0.3328], ["H", 1.0, 0.3333, 0.3328], ["Ga", 0.0002, 0.5068, 0.001], ["Ga", 0.1684, 0.8391, 0.0027], ["Ga", 0.9943, 0.9931, 0.9999], ["Ga", 0.163, 0.3367, 0.9966], ["Ga", 0.3281, 0.6683, 0.9988], ["Ga", 0.3328, 0.1653, 0.9999], ["Ga", 0.4979, 0.4924, 0.9993], ["Ga", 0.6639, 0.826, 0.0004], ["Ga", 0.5052, 0.9957, 0.0014], ["Ga", 0.6617, 0.3232, 0.0003], ["Ga", 0.8284, 0.6587, 0.001], ["Ga", 0.8346, 0.1704, 0.9987], ["N", 0.1671, 0.6699, 0.0144], ["N", 0.3397, 0.0033, 0.0142], ["N", 0.162, 0.1663, 0.0113], ["N", 0.3306, 0.4993, 0.0112], ["N", 0.4978, 0.8255, 0.0138], ["N", 0.4977, 0.3296, 0.0139], ["N", 0.6625, 0.6605, 0.0138], ["N", 0.8299, 0.9989, 0.0122], ["N", 0.6697, 0.1633, 0.0144], ["N", 0.8284, 0.4931, 0.0137], ["N", 0.9949, 0.8293, 0.014], ["N", 0.0004, 0.3367, 0.0124], ["Ga", 0.1674, 0.6669, 0.0545], ["Ga", 0.3351, 0.0014, 0.0543], ["Ga", 0.1663, 0.1673, 0.053], ["Ga", 0.3328, 0.4998, 0.0528], ["Ga", 0.4995, 0.8319, 0.0541], ["Ga", 0.5, 0.3332, 0.0539], ["Ga", 0.6658, 0.6657, 0.054], ["Ga", 0.8327, 0.0003, 0.0534], ["Ga", 0.6676, 0.1666, 0.0543], ["Ga", 0.8326, 0.4988, 0.0541], ["Ga", 0.999, 0.8328, 0.0543], ["Ga", 0.0004, 0.3335, 0.0533], ["N", 0.0, 0.5, 0.0673], ["N", 0.1667, 0.8333, 0.0673], ["N", 0.0, 0.0, 0.0673], ["N", 0.1667, 0.3333, 0.0673], ["N", 0.3333, 0.6667, 0.0673], ["N", 0.3333, 0.1667, 0.0673], ["N", 0.5, 0.5, 0.0673], ["N", 0.6667, 0.8333, 0.0673], ["N", 0.5, 0.0, 0.0673], ["N", 0.6667, 0.3333, 0.0673], ["N", 0.8333, 0.6667, 0.0673], ["N", 0.8333, 0.1667, 0.0673], ["Ga", 0.0, 0.5, 0.108], ["Ga", 0.1667, 0.8333, 0.108], ["Ga", 0.0, 0.0, 0.108], ["Ga", 0.1667, 0.3333, 0.108], ["Ga", 0.3333, 0.6667, 0.108], ["Ga", 0.3333, 0.1667, 0.108], ["Ga", 0.5, 0.5, 0.108], ["Ga", 0.6667, 0.8333, 0.108], ["Ga", 0.5, 0.0, 0.108], ["Ga", 0.6667, 0.3333, 0.108], ["Ga", 0.8333, 0.6667, 0.108], ["Ga", 0.8333, 0.1667, 0.108], ["N", 0.1667, 0.6667, 0.1213], ["N", 0.3333, 1.0, 0.1213], ["N", 0.1667, 0.1667, 0.1213], ["N", 0.3333, 0.5, 0.1213], ["N", 0.5, 0.8333, 0.1213], ["N", 0.5, 0.3333, 0.1213], ["N", 0.6667, 0.6667, 0.1213], ["N", 0.8333, 1.0, 0.1213], ["N", 0.6667, 0.1667, 0.1213], ["N", 0.8333, 0.5, 0.1213], ["N", 0.0, 0.8333, 0.1213], ["N", 1.0, 0.3333, 0.1213], ["Ga", 0.1667, 0.6667, 0.162], ["Ga", 0.3333, 1.0, 0.162], ["Ga", 0.1667, 0.1667, 0.162], ["Ga", 0.3333, 0.5, 0.162], ["Ga", 0.5, 0.8333, 0.162], ["Ga", 0.5, 0.3333, 0.162], ["Ga", 0.6667, 0.6667, 0.162], ["Ga", 0.8333, 1.0, 0.162], ["Ga", 0.6667, 0.1667, 0.162], ["Ga", 0.8333, 0.5, 0.162], ["Ga", 0.0, 0.8333, 0.162], ["Ga", 1.0, 0.3333, 0.162], ["N", 0.0, 0.5, 0.1753], ["N", 0.1667, 0.8333, 0.1753], ["N", 0.0, 0.0, 0.1753], ["N", 0.1667, 0.3333, 0.1753], ["N", 0.3333, 0.6667, 0.1753], ["N", 0.3333, 0.1667, 0.1753], ["N", 0.5, 0.5, 0.1753], ["N", 0.6667, 0.8333, 0.1753], ["N", 0.5, 0.0, 0.1753], ["N", 0.6667, 0.3333, 0.1753], ["N", 0.8333, 0.6667, 0.1753], ["N", 0.8333, 0.1667, 0.1753], ["Ga", 0.0, 0.5, 0.216], ["Ga", 0.1667, 0.8333, 0.216], ["Ga", 0.0, 0.0, 0.216], ["Ga", 0.1667, 0.3333, 0.216], ["Ga", 0.3333, 0.6667, 0.216], ["Ga", 0.3333, 0.1667, 0.216], ["Ga", 0.5, 0.5, 0.216], ["Ga", 0.6667, 0.8333, 0.216], ["Ga", 0.5, 0.0, 0.216], ["Ga", 0.6667, 0.3333, 0.216], ["Ga", 0.8333, 0.6667, 0.216], ["Ga", 0.8333, 0.1667, 0.216], ["N", 0.1667, 0.6667, 0.2293], ["N", 0.3333, 1.0, 0.2293], ["N", 0.1667, 0.1667, 0.2293], ["N", 0.3333, 0.5, 0.2293], ["N", 0.5, 0.8333, 0.2293], ["N", 0.5, 0.3333, 0.2293], ["N", 0.6667, 0.6667, 0.2293], ["N", 0.8333, 1.0, 0.2293], ["N", 0.6667, 0.1667, 0.2293], ["N", 0.8333, 0.5, 0.2293], ["N", 0.0, 0.8333, 0.2293], ["N", 1.0, 0.3333, 0.2293], ["H", 0.3333, 1.0, 0.2505], ["H", 0.1667, 0.1667, 0.2505], ["H", 0.3333, 0.5, 0.2505], ["H", 0.5, 0.8333, 0.2505], ["H", 0.6667, 0.6667, 0.2505], ["H", 0.6667, 0.1667, 0.2505], ["H", 0.8333, 0.5, 0.2505], ["H", 0.0, 0.8333, 0.2505], ["H", 1.0, 0.3333, 0.2505], ["O", 0.6767, 0.6386, 0.9161], ["Zr", 0.9643, 0.602, 0.8838], ["Y", 0.3457, 0.8701, 0.6438], ["O", 0.8069, 0.6386, 0.8675], ["Y", 0.7169, 0.2748, 0.7648], ["O", 0.5161, 0.7359, 0.8991], ["O", 0.6354, 0.2854, 0.9631], ["O", 0.5073, 0.5031, 0.6233], ["O", 0.1608, 0.3463, 0.6194], ["O", 0.6701, 0.3285, 0.8411], ["O", 0.6656, 0.8062, 0.9613], ["O", 0.4133, 0.0472, 0.6776], ["O", 0.1332, 0.3251, 0.6766], ["O", 0.5134, 0.2546, 0.9082], ["O", 0.1718, 0.846, 0.6228], ["Zr", 0.3028, 0.5115, 0.829], ["O", 0.8582, 0.7022, 0.6223], ["O", 0.8285, 0.9648, 0.6731], ["Y", 0.9813, 0.386, 0.9356], ["O", 0.9976, 0.535, 0.8467], ["O", 0.6766, 0.4038, 0.6771], ["O", 0.3143, 0.5011, 0.7397], ["O", 0.7698, 0.46, 0.7338], ["Y", 0.1549, 0.1581, 0.9408], ["Y", 0.1889, 0.1943, 0.6422], ["O", 0.4553, 0.0328, 0.8588], ["O", 0.9579, 0.502, 0.6717], ["Zr", 0.5797, 0.433, 0.8249], ["Y", 0.6497, 0.4393, 0.9351], ["Y", 0.2001, 0.1854, 0.8096], ["O", 0.9729, 0.3272, 0.7295], ["O", 0.915, 0.4428, 0.7833], ["Y", 0.8959, 0.3278, 0.827], ["O", 0.7736, 0.8599, 0.8524], ["O", 0.6647, 0.1478, 0.7267], ["Zr", 0.1731, 0.73, 0.9389], ["O", 0.3243, 0.1615, 0.9615], ["Y", 0.8695, 0.6149, 0.7686], ["O", 0.1375, 0.1214, 0.8965], ["Y", 0.0032, 0.3636, 0.6436], ["O", 0.3183, 0.6789, 0.9592], ["Y", 0.4902, 0.4827, 0.7619], ["O", 0.7326, 0.6011, 0.8062], ["O", 0.9797, 0.974, 0.9607], ["Zr", 0.6628, 0.5459, 0.7055], ["Y", 0.1785, 0.7189, 0.8249], ["O", 0.0193, 0.5448, 0.9629], ["Y", 0.5097, 0.2425, 0.6494], ["O", 0.3522, 0.2674, 0.6749], ["Y", 0.5033, 0.1139, 0.8171], ["O", 0.8087, 0.6394, 0.9631], ["O", 0.8226, 0.1967, 0.6734], ["Y", 0.9759, 0.1612, 0.7029], ["O", 0.2265, 0.575, 0.7983], ["O", 0.5015, 0.5696, 0.6878], ["O", 0.1464, 0.3374, 0.9569], ["O", 0.1233, 0.3275, 0.8301], ["Y", 0.7084, 0.9981, 0.9385], ["O", 0.7109, 0.1637, 0.8018], ["O", 0.0656, 0.0261, 0.8403], ["O", 0.1733, 0.2063, 0.7213], ["Zr", 0.7109, 0.0242, 0.6475], ["Y", 0.4809, 0.6407, 0.9405], ["O", 0.8493, 0.2037, 0.8659], ["Y", 0.2675, 0.09, 0.7047], ["O", 0.5606, 0.3213, 0.787], ["O", 0.8433, 0.1721, 0.6201], ["O", 0.6907, 0.8525, 0.6241], ["O", 0.6897, 0.368, 0.6219], ["Y", 0.5156, 0.6672, 0.6466], ["O", 0.3288, 0.6854, 0.8495], ["Zr", 0.9185, 0.8716, 0.6529], ["O", 0.5314, 0.8761, 0.6712], ["Y", 0.2458, 0.0425, 0.8694], ["O", 0.3561, 0.6928, 0.6241], ["O", 0.0911, 0.6926, 0.7505], ["O", 0.0061, 0.0112, 0.6214], ["O", 0.5073, 0.5419, 0.8511], ["Zr", 0.8653, 0.7957, 0.9359], ["Y", 0.9178, 0.7914, 0.8335], ["Zr", 0.6528, 0.6964, 0.8766], ["O", 0.3669, 0.2002, 0.8346], ["O", 0.1104, 0.5754, 0.9076], ["Y", 0.4491, 0.0855, 0.9396], ["O", 0.2998, 0.8935, 0.9125], ["Y", 0.1159, 0.5078, 0.7567], ["O", 0.5342, 0.9833, 0.9643], ["Zr", 0.8338, 0.535, 0.6456], ["O", 0.9755, 0.5121, 0.6191], ["O", 0.69, 0.6392, 0.7433], ["Zr", 0.2043, 0.8956, 0.7685], ["Zr", 0.3138, 0.3988, 0.704], ["O", 0.0907, 0.0001, 0.6753], ["O", 0.9982, 0.7455, 0.9172], ["O", 0.1749, 0.0544, 0.7739], ["Y", 0.9333, 0.0626, 0.8721], ["O", 0.8304, 0.9299, 0.9096], ["O", 0.8126, 0.6812, 0.6759], ["Y", 0.6607, 0.2245, 0.8819], ["O", 0.8234, 0.4219, 0.9065], ["O", 0.3446, 0.1731, 0.6197], ["Y", 0.8213, 0.3516, 0.7024], ["O", 0.3269, 0.9663, 0.7333], ["O", 0.333, 0.9133, 0.7988], ["Y", 0.4983, 0.973, 0.7094], ["O", 0.3893, 0.4252, 0.8032], ["O", 0.0349, 0.7737, 0.798], ["O", 0.5366, 0.0324, 0.6238], ["O", 0.184, 0.8664, 0.9654], ["O", 0.4943, 0.4773, 0.9608], ["O", 0.4723, 0.3758, 0.724], ["Y", 0.4224, 0.8532, 0.8829], ["O", 0.1113, 0.811, 0.8594], ["O", 0.5955, 0.0394, 0.9077], ["O", 0.8511, 0.1882, 0.9596]]}, "structure_after_r2scan": {"lattice_angstrom": [[9.567, 5.524, 0.0], [-9.567, 5.524, 0.0], [0.0, 0.0, 48.101]], "sites_fractional": [["Ga", 0.9989, 0.5052, 0.5821], ["Ga", 0.1676, 0.8358, 0.5844], ["Ga", 0.0012, 0.0013, 0.5824], ["Ga", 0.1686, 0.338, 0.5823], ["Ga", 0.3354, 0.6673, 0.585], ["Ga", 0.3368, 0.1679, 0.5816], ["Ga", 0.5025, 0.499, 0.5849], ["Ga", 0.6717, 0.8355, 0.5843], ["Ga", 0.5069, 0.007, 0.5841], ["Ga", 0.671, 0.3392, 0.5831], ["Ga", 0.8382, 0.6733, 0.583], ["Ga", 0.8366, 0.1691, 0.5818], ["N", 0.1705, 0.6691, 0.5706], ["N", 0.3382, 0.0007, 0.5701], ["N", 0.1683, 0.169, 0.5698], ["N", 0.3378, 0.5038, 0.5705], ["N", 0.5042, 0.8371, 0.5716], ["N", 0.5035, 0.3357, 0.5697], ["N", 0.6689, 0.6693, 0.5707], ["N", 0.8345, 0.0008, 0.5696], ["N", 0.6701, 0.1717, 0.5701], ["N", 0.8331, 0.5057, 0.5691], ["N", 0.0038, 0.8369, 0.5695], ["N", 0.001, 0.3377, 0.5694], ["Ga", 0.1678, 0.6673, 0.5299], ["Ga", 0.334, 0.9995, 0.5296], ["Ga", 0.1667, 0.1669, 0.5293], ["Ga", 0.3345, 0.5011, 0.5298], ["Ga", 0.5005, 0.8338, 0.5303], ["Ga", 0.5008, 0.3343, 0.5294], ["Ga", 0.6668, 0.6669, 0.5299], ["Ga", 0.8331, 0.9994, 0.5292], ["Ga", 0.6665, 0.1673, 0.5294], ["Ga", 0.833, 0.5008, 0.529], ["Ga", 0.0007, 0.8335, 0.5293], ["Ga", 0.0002, 0.3341, 0.5291], ["N", 0.0, 0.5, 0.516], ["N", 0.1667, 0.8333, 0.516], ["N", 0.0, 0.0, 0.516], ["N", 0.1667, 0.3333, 0.516], ["N", 0.3333, 0.6667, 0.516], ["N", 0.3333, 0.1667, 0.516], ["N", 0.5, 0.5, 0.516], ["N", 0.6667, 0.8333, 0.516], ["N", 0.5, 0.0, 0.516], ["N", 0.6667, 0.3333, 0.516], ["N", 0.8333, 0.6667, 0.516], ["N", 0.8333, 0.1667, 0.516], ["Ga", 0.0, 0.5, 0.4753], ["Ga", 0.1667, 0.8333, 0.4753], ["Ga", 0.0, 0.0, 0.4753], ["Ga", 0.1667, 0.3333, 0.4753], ["Ga", 0.3333, 0.6667, 0.4753], ["Ga", 0.3333, 0.1667, 0.4753], ["Ga", 0.5, 0.5, 0.4753], ["Ga", 0.6667, 0.8333, 0.4753], ["Ga", 0.5, 0.0, 0.4753], ["Ga", 0.6667, 0.3333, 0.4753], ["Ga", 0.8333, 0.6667, 0.4753], ["Ga", 0.8333, 0.1667, 0.4753], ["N", 0.1667, 0.6667, 0.462], ["N", 0.3333, 1.0, 0.462], ["N", 0.1667, 0.1667, 0.462], ["N", 0.3333, 0.5, 0.462], ["N", 0.5, 0.8333, 0.462], ["N", 0.5, 0.3333, 0.462], ["N", 0.6667, 0.6667, 0.462], ["N", 0.8333, 1.0, 0.462], ["N", 0.6667, 0.1667, 0.462], ["N", 0.8333, 0.5, 0.462], ["N", 0.0, 0.8333, 0.462], ["N", 1.0, 0.3333, 0.462], ["Ga", 0.1667, 0.6667, 0.4213], ["Ga", 0.3333, 1.0, 0.4213], ["Ga", 0.1667, 0.1667, 0.4213], ["Ga", 0.3333, 0.5, 0.4213], ["Ga", 0.5, 0.8333, 0.4213], ["Ga", 0.5, 0.3333, 0.4213], ["Ga", 0.6667, 0.6667, 0.4213], ["Ga", 0.8333, 1.0, 0.4213], ["Ga", 0.6667, 0.1667, 0.4213], ["Ga", 0.8333, 0.5, 0.4213], ["Ga", 0.0, 0.8333, 0.4213], ["Ga", 1.0, 0.3333, 0.4213], ["N", 0.0, 0.5, 0.408], ["N", 0.1667, 0.8333, 0.408], ["N", 0.0, 0.0, 0.408], ["N", 0.1667, 0.3333, 0.408], ["N", 0.3333, 0.6667, 0.408], ["N", 0.3333, 0.1667, 0.408], ["N", 0.5, 0.5, 0.408], ["N", 0.6667, 0.8333, 0.408], ["N", 0.5, 0.0, 0.408], ["N", 0.6667, 0.3333, 0.408], ["N", 0.8333, 0.6667, 0.408], ["N", 0.8333, 0.1667, 0.408], ["Ga", 0.0, 0.5, 0.3673], ["Ga", 0.1667, 0.8333, 0.3673], ["Ga", 0.0, 0.0, 0.3673], ["Ga", 0.1667, 0.3333, 0.3673], ["Ga", 0.3333, 0.6667, 0.3673], ["Ga", 0.3333, 0.1667, 0.3673], ["Ga", 0.5, 0.5, 0.3673], ["Ga", 0.6667, 0.8333, 0.3673], ["Ga", 0.5, 0.0, 0.3673], ["Ga", 0.6667, 0.3333, 0.3673], ["Ga", 0.8333, 0.6667, 0.3673], ["Ga", 0.8333, 0.1667, 0.3673], ["N", 0.1667, 0.6667, 0.354], ["N", 0.3333, 1.0, 0.354], ["N", 0.1667, 0.1667, 0.354], ["N", 0.3333, 0.5, 0.354], ["N", 0.5, 0.8333, 0.354], ["N", 0.5, 0.3333, 0.354], ["N", 0.6667, 0.6667, 0.354], ["N", 0.8333, 1.0, 0.354], ["N", 0.6667, 0.1667, 0.354], ["N", 0.8333, 0.5, 0.354], ["N", 0.0, 0.8333, 0.354], ["N", 1.0, 0.3333, 0.354], ["H", 0.3333, 1.0, 0.3328], ["H", 0.1667, 0.1667, 0.3328], ["H", 0.3333, 0.5, 0.3328], ["H", 0.5, 0.8333, 0.3328], ["H", 0.6667, 0.6667, 0.3328], ["H", 0.6667, 0.1667, 0.3328], ["H", 0.8333, 0.5, 0.3328], ["H", 0.0, 0.8333, 0.3328], ["H", 1.0, 0.3333, 0.3328], ["Ga", 0.9982, 0.5047, 0.0009], ["Ga", 0.1681, 0.8384, 0.0024], ["Ga", 0.9924, 0.9906, 0.0001], ["Ga", 0.1622, 0.3349, 0.9965], ["Ga", 0.3266, 0.6677, 0.9984], ["Ga", 0.3314, 0.165, 0.9998], ["Ga", 0.4972, 0.4912, 0.9994], ["Ga", 0.6619, 0.8241, 0.0005], ["Ga", 0.5041, 0.9951, 0.0017], ["Ga", 0.6594, 0.321, 0.0004], ["Ga", 0.8266, 0.657, 0.0012], ["Ga", 0.8333, 0.1686, 0.9988], ["N", 0.1656, 0.6686, 0.014], ["N", 0.3384, 0.0029, 0.0141], ["N", 0.1602, 0.1648, 0.0114], ["N", 0.3296, 0.4988, 0.011], ["N", 0.4961, 0.824, 0.0138], ["N", 0.4962, 0.3285, 0.014], ["N", 0.6615, 0.6596, 0.0139], ["N", 0.8284, 0.9971, 0.0122], ["N", 0.669, 0.1622, 0.0145], ["N", 0.8269, 0.4914, 0.0137], ["N", 0.9946, 0.8274, 0.0139], ["N", 0.9998, 0.3357, 0.0122], ["Ga", 0.1672, 0.6668, 0.0543], ["Ga", 0.3348, 0.0014, 0.0543], ["Ga", 0.1659, 0.1672, 0.053], ["Ga", 0.3326, 0.4999, 0.0527], ["Ga", 0.4992, 0.8316, 0.0541], ["Ga", 0.4997, 0.3329, 0.0541], ["Ga", 0.6656, 0.6655, 0.0541], ["Ga", 0.8324, 0.0, 0.0534], ["Ga", 0.6675, 0.1665, 0.0543], ["Ga", 0.8323, 0.4985, 0.0541], ["Ga", 0.999, 0.8325, 0.0543], ["Ga", 0.0003, 0.3334, 0.0533], ["N", 0.0, 0.5, 0.0673], ["N", 0.1667, 0.8333, 0.0673], ["N", 0.0, 0.0, 0.0673], ["N", 0.1667, 0.3333, 0.0673], ["N", 0.3333, 0.6667, 0.0673], ["N", 0.3333, 0.1667, 0.0673], ["N", 0.5, 0.5, 0.0673], ["N", 0.6667, 0.8333, 0.0673], ["N", 0.5, 0.0, 0.0673], ["N", 0.6667, 0.3333, 0.0673], ["N", 0.8333, 0.6667, 0.0673], ["N", 0.8333, 0.1667, 0.0673], ["Ga", 0.0, 0.5, 0.108], ["Ga", 0.1667, 0.8333, 0.108], ["Ga", 0.0, 0.0, 0.108], ["Ga", 0.1667, 0.3333, 0.108], ["Ga", 0.3333, 0.6667, 0.108], ["Ga", 0.3333, 0.1667, 0.108], ["Ga", 0.5, 0.5, 0.108], ["Ga", 0.6667, 0.8333, 0.108], ["Ga", 0.5, 0.0, 0.108], ["Ga", 0.6667, 0.3333, 0.108], ["Ga", 0.8333, 0.6667, 0.108], ["Ga", 0.8333, 0.1667, 0.108], ["N", 0.1667, 0.6667, 0.1213], ["N", 0.3333, 1.0, 0.1213], ["N", 0.1667, 0.1667, 0.1213], ["N", 0.3333, 0.5, 0.1213], ["N", 0.5, 0.8333, 0.1213], ["N", 0.5, 0.3333, 0.1213], ["N", 0.6667, 0.6667, 0.1213], ["N", 0.8333, 1.0, 0.1213], ["N", 0.6667, 0.1667, 0.1213], ["N", 0.8333, 0.5, 0.1213], ["N", 0.0, 0.8333, 0.1213], ["N", 1.0, 0.3333, 0.1213], ["Ga", 0.1667, 0.6667, 0.162], ["Ga", 0.3333, 1.0, 0.162], ["Ga", 0.1667, 0.1667, 0.162], ["Ga", 0.3333, 0.5, 0.162], ["Ga", 0.5, 0.8333, 0.162], ["Ga", 0.5, 0.3333, 0.162], ["Ga", 0.6667, 0.6667, 0.162], ["Ga", 0.8333, 1.0, 0.162], ["Ga", 0.6667, 0.1667, 0.162], ["Ga", 0.8333, 0.5, 0.162], ["Ga", 0.0, 0.8333, 0.162], ["Ga", 1.0, 0.3333, 0.162], ["N", 0.0, 0.5, 0.1753], ["N", 0.1667, 0.8333, 0.1753], ["N", 0.0, 0.0, 0.1753], ["N", 0.1667, 0.3333, 0.1753], ["N", 0.3333, 0.6667, 0.1753], ["N", 0.3333, 0.1667, 0.1753], ["N", 0.5, 0.5, 0.1753], ["N", 0.6667, 0.8333, 0.1753], ["N", 0.5, 0.0, 0.1753], ["N", 0.6667, 0.3333, 0.1753], ["N", 0.8333, 0.6667, 0.1753], ["N", 0.8333, 0.1667, 0.1753], ["Ga", 0.0, 0.5, 0.216], ["Ga", 0.1667, 0.8333, 0.216], ["Ga", 0.0, 0.0, 0.216], ["Ga", 0.1667, 0.3333, 0.216], ["Ga", 0.3333, 0.6667, 0.216], ["Ga", 0.3333, 0.1667, 0.216], ["Ga", 0.5, 0.5, 0.216], ["Ga", 0.6667, 0.8333, 0.216], ["Ga", 0.5, 0.0, 0.216], ["Ga", 0.6667, 0.3333, 0.216], ["Ga", 0.8333, 0.6667, 0.216], ["Ga", 0.8333, 0.1667, 0.216], ["N", 0.1667, 0.6667, 0.2293], ["N", 0.3333, 1.0, 0.2293], ["N", 0.1667, 0.1667, 0.2293], ["N", 0.3333, 0.5, 0.2293], ["N", 0.5, 0.8333, 0.2293], ["N", 0.5, 0.3333, 0.2293], ["N", 0.6667, 0.6667, 0.2293], ["N", 0.8333, 1.0, 0.2293], ["N", 0.6667, 0.1667, 0.2293], ["N", 0.8333, 0.5, 0.2293], ["N", 0.0, 0.8333, 0.2293], ["N", 1.0, 0.3333, 0.2293], ["H", 0.3333, 1.0, 0.2505], ["H", 0.1667, 0.1667, 0.2505], ["H", 0.3333, 0.5, 0.2505], ["H", 0.5, 0.8333, 0.2505], ["H", 0.6667, 0.6667, 0.2505], ["H", 0.6667, 0.1667, 0.2505], ["H", 0.8333, 0.5, 0.2505], ["H", 0.0, 0.8333, 0.2505], ["H", 1.0, 0.3333, 0.2505], ["O", 0.6685, 0.6307, 0.9164], ["Zr", 0.9519, 0.5865, 0.8838], ["Y", 0.3368, 0.852, 0.6441], ["O", 0.7891, 0.6152, 0.8676], ["Y", 0.6997, 0.2514, 0.7646], ["O", 0.5005, 0.7153, 0.8985], ["O", 0.6276, 0.2785, 0.9636], ["O", 0.5109, 0.5011, 0.6226], ["O", 0.1528, 0.3322, 0.6201], ["O", 0.654, 0.305, 0.8411], ["O", 0.6601, 0.8009, 0.9612], ["O", 0.4001, 0.0241, 0.678], ["O", 0.1182, 0.3036, 0.677], ["O", 0.5053, 0.244, 0.9087], ["O", 0.1749, 0.8415, 0.6217], ["Zr", 0.2839, 0.4853, 0.83], ["O", 0.8548, 0.6888, 0.622], ["O", 0.8232, 0.9558, 0.6729], ["Y", 0.9761, 0.3774, 0.9354], ["O", 0.9778, 0.5116, 0.847], ["O", 0.6608, 0.384, 0.6774], ["O", 0.2923, 0.4717, 0.7404], ["O", 0.7514, 0.4373, 0.7342], ["Y", 0.1457, 0.1485, 0.9405], ["Y", 0.1764, 0.175, 0.6423], ["O", 0.4418, 0.012, 0.8589], ["O", 0.9422, 0.4856, 0.6721], ["Zr", 0.5621, 0.4089, 0.8249], ["Y", 0.6429, 0.4291, 0.9352], ["Y", 0.1841, 0.1612, 0.8101], ["O", 0.9526, 0.3039, 0.7303], ["O", 0.8964, 0.419, 0.7838], ["Y", 0.8735, 0.3047, 0.8273], ["O", 0.7593, 0.84, 0.8536], ["O", 0.6482, 0.1265, 0.7266], ["Zr", 0.1604, 0.7209, 0.9387], ["O", 0.3167, 0.1569, 0.9615], ["Y", 0.8508, 0.5903, 0.769], ["O", 0.1289, 0.1054, 0.8964], ["Y", 0.9927, 0.3485, 0.644], ["O", 0.3124, 0.6748, 0.9587], ["Y", 0.4724, 0.4602, 0.7623], ["O", 0.7141, 0.5801, 0.8067], ["O", 0.9754, 0.9651, 0.9612], ["Zr", 0.6423, 0.5226, 0.7055], ["Y", 0.1588, 0.6913, 0.8246], ["O", 0.0129, 0.5379, 0.9626], ["Y", 0.4981, 0.2193, 0.6497], ["O", 0.337, 0.2412, 0.6755], ["Y", 0.4856, 0.0895, 0.8171], ["O", 0.8035, 0.6339, 0.9635], ["O", 0.8092, 0.1815, 0.6735], ["Y", 0.9566, 0.1395, 0.7034], ["O", 0.205, 0.5452, 0.799], ["O", 0.4795, 0.5441, 0.6882], ["O", 0.1422, 0.3311, 0.9567], ["O", 0.106, 0.3003, 0.8315], ["Y", 0.7004, 0.9931, 0.9389], ["O", 0.6923, 0.1393, 0.8017], ["O", 0.0508, 0.0018, 0.8409], ["O", 0.1525, 0.1759, 0.7208], ["Zr", 0.7019, 0.0109, 0.6474], ["Y", 0.4734, 0.632, 0.9408], ["O", 0.8326, 0.1835, 0.8665], ["Y", 0.2474, 0.0593, 0.7041], ["O", 0.5453, 0.3006, 0.7872], ["O", 0.8344, 0.1592, 0.6201], ["O", 0.6872, 0.8411, 0.6244], ["O", 0.6785, 0.3523, 0.622], ["Y", 0.5102, 0.6529, 0.6475], ["O", 0.3108, 0.6618, 0.8496], ["Zr", 0.9036, 0.8536, 0.6517], ["O", 0.5242, 0.8598, 0.6712], ["Y", 0.2302, 0.0179, 0.8701], ["O", 0.3537, 0.6811, 0.624], ["O", 0.0722, 0.6668, 0.7513], ["O", 0.9967, 0.9974, 0.621], ["O", 0.4887, 0.5168, 0.8515], ["Zr", 0.8549, 0.7883, 0.9362], ["Y", 0.901, 0.7697, 0.8337], ["Zr", 0.6352, 0.6728, 0.8762], ["O", 0.3517, 0.1765, 0.8348], ["O", 0.1038, 0.5672, 0.9072], ["Y", 0.435, 0.0721, 0.9397], ["O", 0.2833, 0.8846, 0.9111], ["Y", 0.0974, 0.4829, 0.757], ["O", 0.5289, 0.9802, 0.9647], ["Zr", 0.819, 0.518, 0.6455], ["O", 0.9667, 0.4983, 0.6196], ["O", 0.6708, 0.6168, 0.7435], ["Zr", 0.1873, 0.8707, 0.7688], ["Zr", 0.2951, 0.3705, 0.7043], ["O", 0.078, 0.9688, 0.674], ["O", 0.9846, 0.732, 0.9175], ["O", 0.1606, 0.0307, 0.7746], ["Y", 0.9231, 0.0479, 0.8721], ["O", 0.8288, 0.9315, 0.9111], ["O", 0.785, 0.6609, 0.6747], ["Y", 0.6458, 0.206, 0.8824], ["O", 0.8147, 0.406, 0.9068], ["O", 0.3391, 0.1688, 0.6196], ["Y", 0.806, 0.3335, 0.7025], ["O", 0.3077, 0.9365, 0.7332], ["O", 0.3157, 0.8872, 0.7991], ["Y", 0.4841, 0.9493, 0.7097], ["O", 0.371, 0.4, 0.8038], ["O", 0.0168, 0.7496, 0.7983], ["O", 0.5276, 0.021, 0.6243], ["O", 0.1881, 0.865, 0.965], ["O", 0.4924, 0.4728, 0.9611], ["O", 0.4566, 0.3542, 0.7245], ["Y", 0.4053, 0.8324, 0.8831], ["O", 0.0927, 0.7849, 0.8594], ["O", 0.5775, 0.0206, 0.9081], ["O", 0.8465, 0.1831, 0.9597]]}, "definitions": "The barrier for holes is the channel's valence edge less the insulator's, and that for electrons is the insulator's conduction edge less the channel's. By our own rule, the glass's valence edge passes over one filled level for every 20 anions, which in oxides usually puts it 0.2 to 0.7 eV under the highest, and with nitrogen can put it further. Its conduction edge passes over up to as many empty levels that are spread over fewer than ten atoms.", "run_times": ["r²SCAN and HSE06 on the channel's crystal (4 atoms): 11 s on 16 vCPUs (Intel Xeon).", "melt, quench and vibrations of the glass with PET-MAD, 6 runs (98 atoms): 1,967 to 2,085 s each on 4 vCPUs (AMD EPYC).", "r²SCAN relaxation of the glass in the DFT code, 6 runs (98 atoms): 103 to 769 s each on 16 vCPUs (AMD EPYC, Intel Xeon).", "levels of the glass in the DFT code, once with HSE06 and twice with dielectric-dependent PBE0, 6 runs (98 atoms): 238 to 758 s each on 16 vCPUs (AMD EPYC, Intel Xeon).", "melt and quench of the insulator on the channel with PET-MAD, 10 runs (283 atoms): 1,321 to 1,735 s each on 16 vCPUs (AMD EPYC).", "r²SCAN relaxation of the stack in the DFT code, 10 runs (373 atoms): 359 to 1,157 s each on 16 vCPUs (AMD EPYC, Intel Xeon)."]}